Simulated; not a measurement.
{"formula": "Ce8CoGa3", "space_group": "P6_3mc", "property": "a calculation that gave no result", "of": {"calculation": "small strains"}, "method": {"name": "small strains, for the crystal as relaxed in r²SCAN", "program": "The DFT code for the ground state"}, "notes": ["The remaining notes are on the crystal's structure and ground state.", "r²SCAN leaves the 4f electron of trivalent Ce at the Fermi level, which can make an insulator a metal. A partly filled 4f shell has several states in r²SCAN, and a calculation can end in one that is up to 0.1 eV per atom above the lowest. r²SCAN puts the magnetic metals Cr, Fe and Co too low in energy beside many of their compounds, so one that has been made can seem unstable, most of all where that element is among its competing phases.", "r²SCAN can give a metal moments that are too large, or that the real one lacks, and can choose the wrong order."], "structure": {"cell": {"a": 10.241, "c": 6.575}, "sites": [["Ce", "2a", 0, 0, 0], ["Ce", "2b", "1/3", "2/3", 0.1331], ["Ce", "6c", 0.1739, 0.8261, 0.7506], ["Ce", "6c", 0.4682, 0.5318, 0.5226], ["Co", "2b", "1/3", "2/3", 0.8129], ["Ga", "6c", 0.1665, 0.8335, 0.2554]], "relaxed_in": "r²SCAN", "starting_structure": "a calculated one from the Materials Project"}, "ground_state": {"method": "r²SCAN", "program": "dft", "energy_above_hull_meV_per_atom": 31, "magnetic_order": "ferromagnetic"}, "notes_on_the_results": {"notes": ["A strained cell's calculation didn't finish."]}, "run_times": {"this_calculation": ["r²SCAN relaxation in a fixed cell for the elastic constants, 2 runs (24 atoms, 539 k-points, spin-polarised): 44 min (5 steps) and 60 min (6 steps) on 16 vCPUs.", "r²SCAN relaxation in a fixed cell for the elastic constants, with its SCF unconverged, 2 runs (24 atoms, 539 k-points, spin-polarised): 63 to 69 min each on 32 vCPUs (Intel Xeon).", "r²SCAN relaxation in a fixed cell for the elastic constants, unfinished (24 atoms, 539 k-points, spin-polarised): 5.0 h on 32 vCPUs (AMD EPYC).", "Together these used 258 vCPU-hours."]}}